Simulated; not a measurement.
{"formula": "Gd2MgGe2", "space_group": "P4/mbm", "property": "Mössbauer parameters", "of": {"nucleus": "155Gd"}, "method": {"name": "r²SCAN", "program": "dft", "known_error": "In our tests its isomer shifts missed 17 measured ones by 0.02 mm/s on average, of a range of 0.7."}, "notes": ["The parameters are for atoms at rest. Velocities are for the γ ray of 86.5 keV. The coupling is eQVzz, for the ground level's tabulated quadrupole moment Q of +1270 mb (Stone, IAEA, INDC(NDS)-0833, 2021).", "The isomer shift is against a source in SmPd₃, from the density at the nucleus by a straight line that is fitted to the measured shifts of 17 sites. Thirteen of those sites are in closely related silicides, and none is in an oxide. In our tests on three metals, Vzz was 0.4 to 1.6 times the measured one.", "Spin–orbit coupling is left out, which can move the gradients at and beside Gd. In our tests it moved some heavy elements' by next to nothing, and Bi's in Bi₂Se₃ by over half.", "The gradients are those of the magnetic state, whose order, uneven filling of the orbitals or slight distortion can give a site a gradient or an asymmetry that the structure's symmetry forbids.", "Where the asymmetry is near 1, the signs and Vzz's axis say little.", "A range runs over a site's atoms, which the magnetic state makes differ.", "The remaining notes are on the crystal's structure and ground state.", "r²SCAN can choose the wrong magnetic order in a metal."], "structure": {"cell": {"a": 7.302, "c": 4.304}, "sites": [["Gd", "4g", 0.1773, 0.6773, 0], ["Mg", "2b", 0, 0, 0.5], ["Ge", "4h", 0.3777, 0.8777, 0.5]], "relaxed_in": "r²SCAN", "starting_structure": "a measured one from the Crystallography Open Database"}, "values": {"sites": {"Gd": {"isomer_shift_mm_per_s": 0.48, "quadrupole_coupling_mm_per_s": {"from": -2.72, "to": -2.56}, "Vzz_1e21_V_per_m2": {"from": -6.18, "to": -5.81}, "asymmetry": 0.95, "Vzz_axis": "at right angles to c"}}}, "ground_state": {"method": "r²SCAN", "program": "dft", "energy_above_hull_meV_per_atom": 0, "magnetic_order": "antiferromagnetic"}, "notes_on_the_results": {"notes": ["No hyperfine field is given, since in our tests at Eu and Gd its contact part was 3 to 8 times the whole measured field."]}, "run_times": {"this_property": ["r²SCAN single point with electric field gradients, 2 runs (20 atoms, spin-polarised): 48 s (192 k-points) and 87 s (400 k-points) on 16 vCPUs (AMD EPYC)."]}}